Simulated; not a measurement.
{"formula": "C10H14B2CdCl4N2O4", "space_group": "P-1", "property": "effective masses", "method": {"name": "r²SCAN+rVV10 without spin–orbit coupling or phonons, as the bare bands' conductivity masses, averaged over each edge's carriers at 300 K", "program": "The DFT code and BoltzTraP2 26.3.1"}, "notes": ["A carrier's mass is the harmonic mean over directions.", "The distance to the next band is the least at one k-point, among the states within 0.1 eV of the edge.", "A density-of-states mass gives the effective density of states at 300 K, and can lie under the conductivity mass where a band isn't parabolic.", "Values are capped at 50 mₑ. A heavier mass is only rough, and the interpolation's noise can make it far too light.", "Coordinates of k are in the reciprocal axes of the conventional cell.", "The remaining notes are on the crystal's structure and ground state.", "The gap in r²SCAN+rVV10 is typically 20 to 30% too narrow, by our tests."], "caution": "Some of these results are doubtful; see the notes after them.", "values": {"electron_mass_mₑ": 5.2, "electron_masses_by_direction_mₑ": {"at 11° from the normal to the ac plane": 2.8, "at 10° from a": 4.8, "normal to the ab plane": "over 50"}, "electron_density_of_states_mass_mₑ": 4.0, "effective_density_of_conduction_states_at_300_K_per_cm3": 2e+20, "conduction_bottom_at": "zone-boundary point k = (0.5, 0.5, 0)", "distance_to_the_next_conduction_band_eV": 0.06, "hole_mass_mₑ": 2.9, "hole_masses_by_direction_mₑ": {"along a": 1.0, "at 4° from the normal to the ac plane": 26, "normal to the ab plane": "over 50"}, "hole_density_of_states_mass_mₑ": 7.3, "effective_density_of_valence_states_at_300_K_per_cm3": 5e+20, "valence_top_at": "zone-boundary point k = (0, 0.5, 0)", "distance_to_the_next_valence_band_eV": 0.0}, "structure": {"cell": {"a": 3.756, "b": 7.839, "c": 14.106, "alpha": 84.73, "beta": 81.66, "gamma": 79.11}, "sites": [["N", "2i", 0.4742, 0.3855, 0.7794], ["H", "2i", 0.0525, 0.0433, 0.3113], ["H", "2i", 0.1099, 0.1098, 0.5451], ["H", "2i", 0.3062, 0.5107, 0.4519], ["H", "2i", 0.3257, 0.2248, 0.2034], ["H", "2i", 0.399, 0.2821, 0.8232], ["H", "2i", 0.4707, 0.5243, 0.897], ["H", "2i", 0.5124, 0.7512, 0.3394], ["Cd", "1a", 0, 0, 0], ["B", "2i", 0.1851, 0.1916, 0.409], ["C", "2i", 0.3037, 0.345, 0.3378], ["C", "2i", 0.3574, 0.4962, 0.3755], ["C", "2i", 0.3621, 0.3369, 0.2381], ["C", "2i", 0.4678, 0.6306, 0.3156], ["C", "2i", 0.4767, 0.4737, 0.1805], ["O", "2i", 0.0696, 0.0523, 0.3799], ["O", "2i", 0.198, 0.2047, 0.5034], ["Cl", "2i", 0.0953, 0.0449, 0.8088], ["Cl", "2i", 0.3858, 0.2373, 0.0027]], "relaxed_in": "r²SCAN+rVV10", "starting_structure": "a measured one from the Crystallography Open Database"}, "ground_state": {"method": "r²SCAN+rVV10", "program": "dft", "energy_above_hull_meV_per_atom": 184, "magnetic_order": "none"}, "notes_on_the_results": {"notes": ["Electrons, whose edge lies at the zone-boundary point k = (0.5, 0.5, 0): 2.82 mₑ at 11° from the normal to the ac plane, 4.78 at 10° from a and 78 normal to the ab plane, with a harmonic mean of 5.21. Their density-of-states mass, with all bands and valleys, is 4.03 mₑ. At the edge's own wavevector, the next band lies 0.13 eV higher. Among the states within 0.1 eV of the edge, that vertical distance falls to about 0.06 eV.", "Holes, whose edge lies at the zone-boundary point k = (0, 0.5, 0): 1.00 mₑ along a, 26.1 at 4° from the normal to the ac plane and 21000 normal to the ab plane, with a harmonic mean of 2.88. Their density-of-states mass, with all bands and valleys, is 7.31 mₑ. Two bands meet at the edge."], "on_the_method": {"known_error": "We have no test on bands as narrow as its electrons', whose masses depend strongly on the functional, and whose real carriers often hop as small polarons, while in our tests the holes' masses of nine semiconductors were 13% off HSE06's."}}, "run_times": {"this_property": ["r²SCAN+rVV10 single point with band energies, 6 runs (37 atoms, 24 k-points): from 7 s (bands at 1 k-point) to 50 s (bands at 320 k-points) on 16 vCPUs (AMD EPYC), summing to 3.0 min.", "BoltzTraP2, band interpolation and Boltzmann transport (37 atoms, 7 bands, 594 irreducible k-points): 7 s on 4 vCPUs (AMD EPYC).", "Together these used 48 vCPU-minutes."]}}